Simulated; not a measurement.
{"formula": "KSbClF3", "space_group": "Pbca", "property": "electronic permittivity and Born charges", "method": {"name": "HSE06 perturbation theory, with the ions held, on the structure from r²SCAN", "program": "dft", "known_error": "In our tests of HSE06 on 19 crystals without moments, the electronic permittivity was typically 2% from the measured one, and at worst 35% too low."}, "notes": ["The indices and the reflectance, at normal incidence, hold well below the gap and above the vibrations, and the polarisability is by Clausius and Mossotti's relation. A single permittivity is a mean over directions, and the single index and the reflectance follow from the mean electronic permittivity. The principal indices are listed lowest first, and the birefringence is their spread.", "Tensors have x along a and y in the plane of a and b, and a Born tensor is that of the atom at its site's listed position, with a row for each direction of the field. An element's sites are numbered in the structure's order.", "The structure's stability wasn't tested in HSE06.", "The values leave out spin–orbit coupling.", "The remaining notes are on the crystal's structure and ground state.", "The gap of a halide in r²SCAN is typically 25 to 35% too narrow, by our tests.", "With spin–orbit coupling a gap in r²SCAN is usually too narrow, so it needn't be nearer the real one than the gap without."], "caution": "The crystal's structure or ground state is in some doubt; see the notes after the results.", "structure": {"cell": {"a": 7.997, "b": 8.076, "c": 14.715}, "sites": [["K", "8c", 0.1814, 0.1964, 0.059], ["Sb", "8c", 0.1287, 0.0036, 0.3246], ["Cl", "8c", 0.0165, 0.1304, 0.8554], ["F", "8c", 0.1096, 0.7332, 0.8535], ["F", "8c", 0.1131, 0.4972, 0.1505], ["F", "8c", 0.1629, 0.0342, 0.4553]], "relaxed_in": "r²SCAN", "starting_structure": "a calculated one from the Materials Project"}, "values": {"electronic_permittivity": 2.67, "refractive_index": 1.63, "principal_refractive_indices": [1.576, 1.653, 1.669], "birefringence": 0.093, "reflectance_below_the_gap": 0.058, "electronic_polarisability_Å3_per_formula_unit": 10.1, "electronic_permittivity_tensor": [[2.73, 0, 0], [0, 2.79, 0], [0, 0, 2.49]], "born_charges_e": [{"site": "K", "mean": 1.29, "tensor": [[1.24, -0.09, 0.01], [-0.06, 1.22, 0.01], [0, -0.02, 1.4]]}, {"site": "Sb", "mean": 3.6, "tensor": [[3.81, -0.12, 0.42], [-0.2, 3.88, 0.37], [0.16, 0.18, 3.12]]}, {"site": "Cl", "mean": -1.42, "tensor": [[-1.53, -0.08, -0.08], [-0.1, -1.55, -0.19], [-0.09, -0.19, -1.18]]}, {"site": "F1", "mean": -1.18, "tensor": [[-0.87, -0.12, -0.02], [0.14, -2.03, -0.42], [0.08, -0.09, -0.63]]}, {"site": "F2", "mean": -1.17, "tensor": [[-2.0, 0.18, 0.34], [-0.09, -0.74, 0.07], [0.15, -0.01, -0.76]]}, {"site": "F3", "mean": -1.12, "tensor": [[-0.64, 0.07, -0.32], [0.06, -0.78, -0.31], [-0.09, -0.04, -1.95]]}]}, "ground_state": {"method": "r²SCAN", "program": "dft", "energy_above_hull_meV_per_atom": 0, "magnetic_order": "none"}, "notes_on_the_results": {"notes": ["The remaining notes are on the crystal's structure and ground state.", "The ground state's band edges weren't searched for again with spin–orbit coupling, so its gap with that may be too wide."]}, "run_times": {"this_property": ["HSE06 single point (48 atoms, 4 k-points): 51 s on 16 vCPUs (Intel Xeon).", "HSE06 DFPT permittivity and Born charges with their ground state (48 atoms, 4 k-points, further k-points of its own for the field's response): 2.9 min on 32 vCPUs (Intel Xeon).", "Together these used 1.8 vCPU-hours."]}}